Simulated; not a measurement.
{"formula": "Gd3Sc5O12", "space_group": "Ia-3d", "property": "barrier to an ion's migration", "of": {"ion": "Gd", "charge": 3, "mechanism": "interstitial", "path": "the easiest"}, "method": {"name": "HSE06 in a supercell, on paths from nudged elastic bands in the learned potential PET-OMat", "program": "The DFT code, with UPET 0.3.1 and ASE 3.30 for the paths", "known_error": "In our tests on 21 barriers of charged defects in insulators, nearly all of them vacancies, HSE06 missed the measured one by 0.16 eV on average and was too low in 17, where r²SCAN missed by 0.13 eV; none of those had a charge of over 2, for which supercells err more; none of those tests was on a magnet."}, "notes": ["The barrier is the least energy, above the lowest form of one isolated interstitial, at which the hops that were found join into an endless path. The energy to make the interstitial, its binding to other defects, and zero-point motion are left out.", "The potential's own figures and the hops' lengths come from structures that the learned potential PET-OMat relaxed and DFT didn't. The potential was trained on PBE, and has no notion of charge.", "HSE06 samples the supercell's whole zone with one special k-point.", "Within one search, any second potential only recalculates the energies, with no atom moved, and its figures aren't given here.", "The search follows a limited number of forms and hops, and can miss a lower path.", "Fixed settings of the search for hops, unless a run says otherwise: BFGS relaxes the defect's forms to 0.015 eV/Å or for 150 steps, whichever comes first. Each hop is first relaxed halfway along, in up to 5 of the roomiest ways past the atoms in between. Only hops that may bear on a barrier, and a few more, get a band, by one of those ways. Another way gets one only if its middle lies below that band's top, so a lower way can be missed. A band starts with 5 to 9 images between its ends, and has springs of 1 eV/Å² and the improved tangent. FIRE moves it to 0.3 eV/Å or for 25 steps, and then, with its top image climbing and looser limits for the others, to 0.04 eV/Å or for 80 steps. A band that passes a resting place is split there. A top image that hasn't settled is then moved on its own, by BFGS. A hop is given up if its ends relax to other places, if over 0.12 eV/Å is left on its top image, or if an atom jumps over 2.2 Å between images. In a larger cell BFGS relaxes each form and saddle to 0.01 eV/Å or for 110 steps, with a saddle kept from moving along its unstable mode, or along its band if none is found. It counts as lost there if its fastest atom's distance to one of its 4 nearest neighbours changes by over 0.3 Å. Any band still running 120 minutes into the search is stopped, and so is any relaxation at 180 minutes.", "Fixed settings of the denser bands in PET-OMat: up to 12 hops that still have no saddle, and may decide the easiest path or the barrier that was asked for, get such bands from two starts, and keep the lower. Those have 7 to 35 images between their ends, whatever number the run has set, and springs of 5 eV/Å². FIRE moves them whole for up to 250 steps, and only then do their top images climb, by BFGS. They are given up 220 minutes into the search, and in this potential the search's other two limits on time are 180 minutes longer than usual.", "Fixed settings of DFT's correction of a hop: it takes up to 10 quasi-Newton steps, which start from the potential's force constants and move no atom over 0.2 Å. They end once the next is predicted to change the energy by under 0.02 eV, or 0.06 after the last that is allowed, and that change is added. A saddle whose first forces reach 0.15 eV/Å (rms) is also tested by a step off it, if any step is left. HSE06 takes its own such steps after the semilocal functional's, from that one's geometry and force constants wherever it has settled the cell.", "The remaining notes are on the crystal's structure and ground state.", "The gap in r²SCAN is typically 20 to 30% too narrow, by our tests.", "r²SCAN can choose the wrong magnetic order, or give one to a crystal that really has none."], "caution": "Some of these results are doubtful; see the notes after them.", "structure": {"cell": {"a": 12.865}, "sites": [["Gd", "24c", 0.125, 0, 0.25], ["Sc", "16a", 0, 0, 0], ["Sc", "24d", 0.375, 0, 0.25], ["O", "96h", 0.0248, 0.059, 0.6516]], "relaxed_in": "r²SCAN", "starting_structure": "a calculated one from the Alexandria database"}, "values": {"barrier_eV": 1.81, "path_crosses_the_crystal": "along ⟨100⟩, or along a like direction in a separate row", "hops_calculated_in_DFT": [{"between": "form B and form B", "length_Å": 0.75, "saddle_above_the_lowest_form_eV": 1.4}, {"between": "form C and form B", "atoms_move_by_Å": [1.58, 1.28], "saddle_above_the_lowest_form_eV": 1.81}], "energy_above_the_lowest_form_eV": {"the form that turned up along a path": 0.0, "form C": 1.28, "form B": 1.34}, "neighbours_of_the_ion_that_moves_farthest": {"at_the_limiting_saddle": "5 O at 2.14 to 2.34 Å and 3 Sc at 2.86 to 3.01 Å", "nearest_other_atom_there": "Gd at 2.94 Å", "nearest_O_there_had_they_not_moved": "1.55 to 2.57 Å"}, "by_the_learned_potential_alone": {"barrier_without_size_correction_eV": null, "energies_along_the_limiting_hop_without_size_correction_eV": [1.25, 1.29, 1.67, 1.27, 0.8, 0.33, 0.01], "limiting_hop_bows_by_Å": 0.3}}, "ground_state": {"method": "r²SCAN", "program": "dft", "energy_above_hull_meV_per_atom": 91, "magnetic_order": "antiferromagnetic", "kind_of_order_is_decided_in_this_method": false}, "notes_on_the_results": {"notes": ["The supercell has 80 atoms and repeats every 11.1 Å, with the crystal's lattice held. The interstitial is made by adding Gd³⁺, against a uniform background charge, so no polaron goes with it. A real interstitial may take a lower charge than that. The lattice is r²SCAN's, and HSE06's own could give another barrier. The potential has no notion of charge, so its own energies may be those of another charge.", "As the potential relaxes it in this supercell, without DFT, the interstitial can rest in several forms. The lowest turned up only along one of the paths, and is at (0.09, 0.40, 0.29), with 5 O at 2.14 to 2.40 Å, 1 more O at 2.56 Å and 4 Sc at 2.90 to 3.25 Å (3 atoms of O and Sc have moved up to 1.7 Å). Form A, which is 0.84 eV higher, is at (0.10, 0.10, 0.10), with 6 O at 2.27 to 2.30 Å, 2 Sc at 2.88 to 3.12 Å and 3 Gd at 2.95 Å. Form B, which is 1.24 eV higher, is at (0.08, 0.37, 0.29), with 6 O at 2.18 to 2.42 Å, 1 more O at 2.62 Å and 3 Sc at 2.76 to 2.98 Å. Form C, which is 1.26 eV higher, is a pair of Gd atoms 2.85 Å apart, in place of one on a site of Gd.", "The search found no way from form A onto the endless path that is as low as the path itself, whose forms lie about 0.4 eV or more above that one. That difference is part of the barrier, which therefore suits interstitials that have had time to settle among their forms. One that is already on the path moves more easily. The path that was followed crosses the crystal along ⟨100⟩. With other hops, which only the potential followed here and puts no higher than the limiting one, a path crosses the crystal in all three directions.", "The barrier isn't corrected for the strain between the defect and its periodic copies, which is often worth 0.1 eV. The potential's correction, from a cell of 320 atoms (18.2 Å), wasn't applied, since its energies shift there against each other by up to 0.57 eV, which is more than strain would explain, so the cell's size may matter more than usual. With the larger cell's energies, the potential's own barrier would go from 1.67 to 2.06 eV. No elastic band was run there, and its forms and saddles were only relaxed again, so one of them may have turned into another. By a sum over point charges, the charge's interaction with its copies makes the barrier too high by about 0.9 eV divided by the static permittivity, which wasn't calculated.", "For comparison, r²SCAN by the DFT code puts the limiting saddle 1.84 eV above the same form of the interstitial, in the same supercell, where HSE06 has 1.81.", "The supercell's net moment is 7.0 μB with the interstitial at rest, and 7.0 at the saddle, where the moving Gd has 6.8. Each was started from one pattern of spins, and other states of the spins or orbitals, which weren't searched, could shift the barrier. Hops that differ only in the spins of their two sites count as one, so another of them may be lower.", "On the interstitial as r²SCAN had relaxed it, HSE06 found forces of 0.10 eV/Å (rms), and took 1 step, which moved atoms by up to 0.03 Å. On the saddle as r²SCAN had relaxed it, HSE06 found forces of 0.11 eV/Å (rms), and took 1 step, which moved atoms by up to 0.08 Å.", "Of 9 candidate hops, the potential has a finished band for 8. With no correction for the cell's size, it has the limiting hop's top at 1.67 eV. The lowest hops that this calculation left to the potential are one from form C to form C, in which 2 atoms move together, by 0.93 and 0.93 Å, with its top at 1.56 eV; one from form C to form B, in which 2 atoms move together, by 2.33 and 1.65 Å, at 1.64 eV; one from form A to form A, of 1.06 Å along ⟨111⟩, at 1.69 eV. Those with no finished band include one from form A to form C, in which 2 atoms move, by 2.42 and 1.28 Å, whose roughly relaxed middle lies at 3.01 eV.", "The potential's own barrier has no value, since the top of a hop that may decide the barrier changes from 1.67 to 2.06 eV between supercells of 80 and 320 atoms. Taken as they stand, its energies give 1.67 eV in this supercell. PET-OMat takes no spins as input, and learned mostly from parallel ones.", "The remaining notes are on the crystal's structure and ground state.", "The magnetic order is undecided, since the lowest states are too close to rank with confidence.", "The gap depends on the order: in r²SCAN and on the same k-points, another state, with a net moment of 7.0 μB per formula unit, has a gap that is 0.07 eV narrower."]}, "run_times": {"this_property": ["PBEsol+U single point (80 atoms, 2×2×2 k-mesh, spin-polarised): 17 s on 16 vCPUs (AMD EPYC).", "HSE06 single point, 12 runs (1 k-point, spin-polarised): from 34 s (80 atoms) to 4.5 min (81 atoms, charged cell) on 16 vCPUs, summing to 30 min.", "r²SCAN single point, 18 runs (1 k-point, spin-polarised): from 14 s (80 atoms) to 1.8 min (81 atoms, charged cell) on 4 vCPUs, summing to 16 min.", "The learned potential PET-OMat, relaxations and nudged elastic bands for an interstitial's hops, then single points of the smaller cell in MACE-MPA-0 (81 atoms, at least 8 paths, minima and saddles relaxed again with 321 atoms): 2.0 h on 16 vCPUs (Intel Xeon).", "The learned potential PET-OMat, finite-difference Hessian to precondition DFT's steps, 5 runs (81 atoms): 67 to 81 s each on 4 vCPUs, summing to 6.0 min.", "Together these used 41 vCPU-hours."]}}